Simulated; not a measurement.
{"formula": "CaMgGe", "space_group": "P-62m", "property": "Seebeck coefficient against doping and temperature", "of": {"carriers": "holes"}, "method": {"name": "Boltzmann equation at a constant relaxation time, on r²SCAN's bands with spin–orbit coupling", "program": "The DFT code and BoltzTraP2 26.3.1", "known_error": "In our tests on six undoped semimetals at 300 K, it had the wrong sign in four, and missed the measured coefficients by 9 to 177 μV/K. In later tests with the DFT code on ScAs and WSi₂, whose bands overlap by over 1 eV, it had the right signs, and missed their small coefficients by up to 7 μV/K. In our tests on 18 doped crystals with gaps under 1 eV in r²SCAN, it missed 76 measured coefficients by 24 μV/K in the median, and nine in ten by under 100."}, "notes": ["BoltzTraP2 interpolated the bands from 99 k-points that symmetry leaves distinct, and misses further points near the edges by about 1 meV.", "The undoped values hang on the gap, and the coefficient above all on the assumption that electrons and holes have the same relaxation time.", "Each mass is that of one parabolic band with as many holes and the same conductivity or Seebeck coefficient. Those are of the holes alone, and count the undoped crystal's own among them.", "The values without an axis are for grains of all orientations side by side.", "While one sign of carrier conducts, the coefficient depends on how the relaxation time changes with energy, and not on its length. The second set of values has scattering in proportion to the density of states, which in doped crystals missed measurements by more, nearly always falling short, and sometimes had the wrong sign.", "Doping only moves the Fermi level in the static crystal's bands, which is crude at 10²¹ per cm³. Phonon drag and polarons are left out, and whether the crystal can be so doped or so heated isn't calculated."], "caution": "Some of these results are doubtful; see the notes after them.", "values": {"net_doping_per_cm3": [1e+18, 1e+19, 1e+20, 1e+21], "seebeck_coefficient_microvolt_per_K": {"300 K": [147, 168, 64, 33], "600 K": [-28, 150, 130, 66], "900 K": [-68, 8, 174, 100]}, "seebeck_coefficient_with_scattering_by_density_of_states_microvolt_per_K": {"300 K": [-86, 91, 7, 0], "600 K": [-88, -29, 32, 0], "900 K": [-70, -61, 25, 2]}, "seebeck_coefficient_by_axis_microvolt_per_K": {"a": {"300 K": [68, 176, 77, 33], "600 K": [-23, 155, 149, 67], "900 K": [-49, 31, 195, 102]}, "c": {"300 K": [187, 164, 57, 33], "600 K": [-30, 148, 120, 66], "900 K": [-78, -5, 162, 98]}}, "conductivity_over_relaxation_time_1e18_per_ohm_m_s": {"300 K": [0.17, 0.96, 6.8, 40], "600 K": [0.85, 1.1, 6.2, 39], "900 K": [2.3, 2.3, 5.7, 36]}, "conductivity_over_relaxation_time_by_axis_1e18_per_ohm_m_s": {"a": {"300 K": [0.088, 0.41, 3.5, 27], "600 K": [0.44, 0.53, 3.4, 25], "900 K": [1.2, 1.2, 3.2, 24]}, "c": {"300 K": [0.34, 2.1, 13, 66], "600 K": [1.7, 2.2, 12, 65], "900 K": [4.6, 4.4, 11, 62]}}, "undoped_seebeck_coefficient_microvolt_per_K": {"300 K": -52, "600 K": -55, "900 K": -77}, "undoped_seebeck_coefficient_with_scattering_by_density_of_states_microvolt_per_K": {"300 K": -138, "600 K": -90, "900 K": -71}, "undoped_seebeck_coefficient_by_axis_microvolt_per_K": {"a": {"300 K": -111, "600 K": -48, "900 K": -58}, "c": {"300 K": -8, "600 K": -59, "900 K": -86}}, "undoped_conductivity_over_relaxation_time_1e18_per_ohm_m_s": {"300 K": 0.16, "600 K": 0.87, "900 K": 2.3}, "undoped_conductivity_over_relaxation_time_by_axis_1e18_per_ohm_m_s": {"a": {"300 K": 0.1, "600 K": 0.46, "900 K": 1.2}, "c": {"300 K": 0.28, "600 K": 1.7, "900 K": 4.6}}, "undoped_carriers_of_each_sign_per_cm3": {"300 K": 5e+17, "600 K": 3.8e+18, "900 K": 1.3e+19}, "fermi_level_below_the_valence_band_top_eV": {"300 K": [-0.03, 0.04, 0.18, 0.46], "600 K": [-0.07, -0.01, 0.15, 0.44], "900 K": [-0.08, -0.05, 0.11, 0.41]}, "conductivity_mass_in_electron_masses": {"300 K": [0.27, 0.29, 0.42, 0.7], "600 K": [0.35, 0.36, 0.45, 0.73], "900 K": [0.45, 0.45, 0.51, 0.78]}, "seebeck_mass_in_electron_masses": {"300 K": [0.33, 0.34, 0.47, 1.1], "600 K": [0.41, 0.42, 0.55, 1.1], "900 K": [0.55, 0.56, 0.66, 1.2]}, "highest_power_factor_over_relaxation_time_1e10_W_per_m_K2_s": {"300 K": 4.3, "600 K": 17, "900 K": 36}, "doping_at_that_power_factor_per_cm3": {"300 K": 6e+20, "600 K": 1e+21, "900 K": 1e+21}, "seebeck_coefficient_at_that_power_factor_microvolt_per_K": {"300 K": 40, "600 K": 66, "900 K": 100}, "with_a_coefficient_of_at_least_100_microvolt_per_K": {"highest_power_factor_over_relaxation_time_1e10_W_per_m_K2_s": {"300 K": 2.9, "600 K": 13}, "doping_at_that_power_factor_per_cm3": {"300 K": 2e+19, "600 K": 3e+20}, "seebeck_coefficient_at_that_power_factor_microvolt_per_K": {"300 K": 128, "600 K": 100}}, "gap_of_these_bands_eV": 0.06}, "structure": {"cell": {"a": 7.312, "c": 4.473}, "sites": [["Ca", "3f", 0.4225, 0, 0], ["Mg", "3g", 0.7481, 0, 0.5], ["Ge", "1a", 0, 0, 0], ["Ge", "2d", "1/3", "2/3", 0.5]], "relaxed_in": "r²SCAN", "starting_structure": "a calculated one from the Open Quantum Materials Database"}, "ground_state": {"method": "r²SCAN", "program": "dft", "energy_above_hull_meV_per_atom": 13, "magnetic_order": "none"}, "notes_on_the_results": {"notes": ["The undoped crystal's own electrons and holes change the coefficient by 10 μV/K or more up to 10¹⁸ per cm³ at 300 K, up to 10¹⁹ at 600 K and up to 10²⁰ at 900 K, and the second set's often at heavier doping and lower temperature too. Those values, of which some even have their sign reversed, hang on the gap, and on giving electrons and holes the same relaxation time. r²SCAN usually makes a gap too narrow. HSE06 gives these bands a gap of 0.24 eV.", "The bands have a gap of 0.06 eV, against a gap of 0.09 eV without spin–orbit coupling. A narrow gap or an overlap can change much with the method, and these results with it.", "Within 0.3 eV of their top, the valence bands have maxima at Γ (one valley), at Γ (one valley, 0.15 eV lower) and at Γ (one valley, 0.28 eV lower).", "The highest power factor is sought among the dopings of 10¹⁷ to 10²¹ per cm³ that give the coefficient the carriers' own sign, and leave the Fermi level within 0.5 eV of the gap. At 600 and 900 K it is still rising at one of those limits. At 300 and 600 K its coefficient is under 100 μV/K in size, so the carriers' own conduction of heat would leave a poor thermoelectric.", "The remaining notes are on the crystal's structure and ground state.", "The crystal lies 13 meV per atom above another structure of this formula, one from the Materials Project in space group Pnma.", "In r²SCAN, a gap as narrow as this crystal's is often half the real one, or less."]}, "run_times": {"this_property": ["r²SCAN+SOC single point with band energies, 4 runs (9 atoms, 324 k-points): from 14 s (bands at 62 k-points) to 23 s (bands at 10 k-points) on 16 vCPUs, summing to 76 s.", "BoltzTraP2, band interpolation and Boltzmann transport (9 atoms, 16 bands, 99 irreducible k-points): 12 s on 4 vCPUs (Intel Xeon).", "BoltzTraP2, band interpolation and search for valleys (9 atoms, 16 bands, 99 irreducible k-points): 9 s on 4 vCPUs (Intel Xeon).", "Together these used 22 vCPU-minutes."]}}